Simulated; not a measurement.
{"formula": "ZrIrIn", "space_group": "P-62m", "property": "optical response and colour of a metal", "method": {"name": "r²SCAN", "program": "dft", "known_error": "In our tests on 21 metals, its reflectance near 633 nm missed the measured one by 4 percentage points in the median, but by 19 to 28 in copper, TiN and AuAl₂, and in an earlier test by 38 in VN."}, "notes": ["The spectrum is that of independent particles, without local fields or spin–orbit coupling. The free electrons' damping isn't calculated, but taken as 0.1 eV. The transitions between bands are smeared by 0.1 eV, and their lifetimes, which would smooth peaks and dips, are left out.", "A reflectance is a flat surface's at normal incidence, and the colour is that of its mirror reflection in daylight. They and ε are means over polarisations. The film is free-standing and has that mean ε, and the sunlight is AM1.5G. The sphere is far smaller than the wavelength, and a value for a range is a mean over photon energy.", "These are the figures of the magnetic order that is given, and can change much with that order. The plasma energy and colour can be far off if the moments are false.", "The lowest plasmon is taken as the first energy at which ε₁ rises through zero with an ε₂ under 2, or under 5 if that zero is sharp. The strongest peak of energy loss can lie far higher. Over 8 eV ε₁ often grazes zero, so the plasmon can be many eV wide, and another zero could have counted. Its energy hasn't been tested against measurement."], "caution": "The crystal's structure or ground state is in some doubt; see the notes after the results.", "values": {"unscreened_plasma_energy_of_free_electrons_eV": 1.88, "least_unscreened_plasma_energy_over_polarisations_eV": 1.79, "polarisation_of_plasmon_and_onset": "along c", "lowest_plasmon_eV": 14.92, "interband_onset_eV": null, "reflectance_percent": {"450 nm": 52, "550 nm": 52, "633 nm": 50, "650 nm": 50}, "permittivity_at_633_nm": {"ε1": 20, "ε2": 22}, "interband_ε2": {"0.5 eV": 33, "0.75 eV": 39, "1 eV": 27, "1.25 eV": 15, "1.5 eV": 11, "2 eV": 22, "3 eV": 22, "5 eV": 13}, "colour_CIELAB": {"L*": 77, "a*": -1, "b*": -1, "C*": 2}, "sunlight_absorbed_by_an_opaque_piece_percent": 49, "daylight_through_a_10_nm_film_percent": 17, "width_of_hyperbolic_range_eV": 0.0, "absorption_of_a_small_sphere_in_water_um2_per_um3": {"400 to 700 nm": 8.5, "700 to 1350 nm": 4.4}, "mean_interband_ε2_from_800_to_2500_nm": 25}, "structure": {"cell": {"a": 7.683, "c": 3.324}, "sites": [["Zr", "3f", 0.3903, 0, 0], ["Ir", "1a", 0, 0, 0], ["Ir", "2d", "1/3", "2/3", 0.5], ["In", "3g", 0.7216, 0, 0.5]], "relaxed_in": "r²SCAN", "starting_structure": "a guess, made by putting other elements into a known structure and scaling its cell"}, "ground_state": {"method": "r²SCAN", "program": "dft", "energy_above_hull_meV_per_atom": 4, "magnetic_order": "ferromagnetic", "kind_of_order_is_decided_in_this_method": false}, "notes_on_the_results": {"notes": ["The free electrons' plasma energy is 1.88 eV (1.8 across c and 2.1 along c). The plasmon is given for light polarised along c, where the crystal conducts best. That polarisation's ε₁ first rises through zero at 0.25 eV, but with an ε₂ of 53 that is too damped to count as a plasmon. The lowest zero that is sharp, or has little loss, is the plasmon at 14.92 eV.", "Up to 8 eV, the mean ε₂ of the transitions between bands has local peaks of 39 at 0.8 eV and 25 at 2.4 eV. For light polarised along c, the ε₂ of the transitions between bands is already over 1 at 0.3 eV, the lowest energy that is looked at, so no onset is given. A clear window, in which it stays under 1 just above the plasmon, is looked for only where the plasmon lies under 5 eV.", "At 633 nm, depending on the polarisation, it reflects 53% across c and 45% along c, a contrast of 8 points.", "Between 0.5 and 5 eV, a small sphere of it in water absorbs with its most prominent peak at 1.36 eV, where its cross-section for each volume is 6.3 μm² per μm³ and ε is 0.06 + 12i for the polarisation that absorbs most. By 5 eV that cross-section has risen further, to 43. The sphere's plasmon needs ε₁ near −3.5 and a small ε₂.", "From 2.93 eV to 3.52 eV, ε₁ is negative for one polarisation and positive for another, and that is the widest of several such stretches. But to count as hyperbolic it has to be larger in size than ε₂ in both, and no such range is 0.05 eV wide. Within that stretch it comes nearest at 3.08 eV, where ε is −2.5 + 20i across c and 5.1 + 19i along c.", "The remaining notes are on the crystal's structure and ground state.", "The crystal's relaxation moved far from the starting structure.", "The magnetic order is undecided, since the lowest states are too close to rank with confidence. DFT often gives a metal weak moments that the real one lacks, so this one's may not be real.", "Spin–orbit coupling takes the ground state's density of states at the Fermi level from 0.29 to 0.22 per eV per atom."]}, "run_times": {"this_property": ["r²SCAN single point with independent-particle optics (9 atoms, 720 k-points, 144 bands, k·p interpolation between the k-points, spin-polarised): 5.8 min on 4 vCPUs (Intel Xeon)."]}}